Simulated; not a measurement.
{"formula": "FePS3", "space_group": "C2/m", "property": "the gap and the moments in HISS, a hybrid with two range separations", "method": {"name": "a middle-range hybrid, starting from the crystal as relaxed in r²SCAN+rVV10", "program": "dft", "run_in": "HISS", "in_general": "HISS has exact exchange only at middle range (Lucero et al., 2012). Spin–orbit coupling and zero-point motion are left out. Allowing for those, in our tests it usually beat HSE06 in main-group semiconductors above 1.5 eV (tetrahedral ones mostly within 0.3), copper and silver halides, and wide-gap ionic crystals, though there it stays too narrow. Narrower gaps were too wide, and transition-metal oxides' by up to 3 eV. The DFT code gives the levels and the moments, and our own scripts find the band edges among them.", "caveats": ["The authors of HISS fitted its three parameters partly to the band gaps of a small set of solids, and this crystal may have been among them."]}, "notes": ["The DFT code calculated the crystal as relaxed in r²SCAN+rVV10, with no atom moved and in its magnetic order, in HISS, which has exact exchange only at middle range, on PBE: at most 36%, where two electrons are 0.8 Å apart, and none where they meet or are far apart."], "values": {"band_gap_by_HISS_in_eV": 3.38, "excess_of_the_least_direct_gap_over_the_band_gap_by_HISS_in_eV": 0.06}, "structure": {"cell": {"a": 5.864, "b": 10.304, "c": 6.692, "beta": 107.13}, "sites": [["Fe", "4g", 0, 0.1762, 0], ["P", "4i", 0.4473, 0, 0.8291], ["S", "4i", 0.2381, 0, 0.2394], ["S", "8j", 0.2467, 0.3336, 0.2481]], "relaxed_in": "r²SCAN+rVV10", "starting_structure": "a measured one from the Crystallography Open Database"}, "notes_on_the_results": {"notes": ["Band gap (HISS): 3.38 eV, indirect. The least direct gap is 3.44 eV. That is in the zone of the magnetic cell, which is twice as large as the crystal's primitive cell and folds its bands. r²SCAN+rVV10's own gap is 0.59 eV, and direct.", "Moments in HISS: Fe 3.56 (3.43 before) μB, with a net moment of 0.00 μB per formula unit."]}, "run_times": {"this_calculation": ["HISS single point with band energies, 2 runs (20 atoms, 18 k-points, spin-polarised): 17 min (bands at 3 k-points) and 30 min (bands at 9 k-points) on 16 vCPUs (Intel Xeon)."]}}